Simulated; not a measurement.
{"formula": "GdScO3", "space_group": "P6_3/mmc", "property": "infrared spectrum", "method": {"name": "r²SCAN, from the harmonic vibrations at Γ and the Born charges, with those charges from Berry phases, and with the electronic permittivity in HSE06", "program": "dft", "known_error": "In our tests of r²SCAN on 200 measured infrared and Raman lines of 41 crystals, half of the frequencies were within 1.6% and nine in ten within 7%, soft ones worst, but no intensity was compared with a measurement; none of those tests was on a magnet."}, "notes": ["By symmetry, the optical modes are A1g + E1g + 3E2g, seen in Raman spectra alone; 3A2u + 3E1u, seen in infrared spectra alone; and 3B1g + 2B2u + 2E2u, seen in neither.", "Only a few kinds of bond are examined in naming a mode's motion, so it may also stretch others.", "The magnetic order has less symmetry than the atoms, and the modes are averaged over its domains, so any splitting that it causes is left out.", "The lines are at their harmonic, transverse frequencies. Stability away from Γ wasn't calculated. Intensities are areas, averaged over directions and for a mole of the formula as it's written. A relative one has the largest as 100, and is null where symmetry forbids the line. Brackets give the direction of the field that is absorbed. Only the main shares of the kinetic energy are given.", "The remaining notes are on the crystal's structure and ground state.", "The gap in r²SCAN is typically 20 to 30% too narrow, by our tests.", "r²SCAN can choose the wrong magnetic order, or give one to a crystal that really has none."], "caution": "Some of these results are doubtful; see the notes after them.", "values": {"infrared_active_lines": 6, "strongest_line_cm-1": 295, "its_intensity_km_per_mol": 2100, "total_intensity_km_per_mol": 4862, "highest_polar_longitudinal_frequency_cm-1": 706, "lines": [{"frequency_cm-1": 71, "symmetry": "E2u", "relative_intensity": null, "raman_active": false, "kinetic_energy": "Gd 92%"}, {"frequency_cm-1": 110, "symmetry": "A2u (∥ c)", "relative_intensity": 18, "raman_active": false, "kinetic_energy": "O 61%, Gd 29%"}, {"frequency_cm-1": 116, "symmetry": "E2g", "relative_intensity": null, "raman_active": true, "kinetic_energy": "Sc 79%, O 21%"}, {"frequency_cm-1": 126, "symmetry": "E1u (⊥ c)", "relative_intensity": 0, "raman_active": false, "kinetic_energy": "Sc 59%, Gd 28%"}, {"frequency_cm-1": 129, "symmetry": "B2u", "relative_intensity": null, "raman_active": false, "kinetic_energy": "Gd 96%"}, {"frequency_cm-1": 159, "symmetry": "B1g", "relative_intensity": null, "raman_active": false, "kinetic_energy": "O 52%, Sc 48%"}, {"frequency_cm-1": 295, "symmetry": "E1u (⊥ c)", "relative_intensity": 100, "raman_active": false, "kinetic_energy": "O 85%"}, {"frequency_cm-1": 303, "symmetry": "E2u", "relative_intensity": null, "raman_active": false, "kinetic_energy": "O 92%"}, {"frequency_cm-1": 391, "symmetry": "E2g", "relative_intensity": null, "raman_active": true, "kinetic_energy": "O 95%"}, {"frequency_cm-1": 393, "symmetry": "A2u (∥ c)", "relative_intensity": 50, "raman_active": false, "kinetic_energy": "Sc 72%, O 24%", "motion": "stretches Sc–O"}, {"frequency_cm-1": 402, "symmetry": "E1g", "relative_intensity": null, "raman_active": true, "kinetic_energy": "O 100%"}, {"frequency_cm-1": 420, "symmetry": "B1g", "relative_intensity": null, "raman_active": false, "kinetic_energy": "O 75%, Sc 25%"}, {"frequency_cm-1": 444, "symmetry": "A2u (∥ c)", "relative_intensity": 21, "raman_active": false, "kinetic_energy": "O 96%"}, {"frequency_cm-1": 465, "symmetry": "E1u (⊥ c)", "relative_intensity": 42, "raman_active": false, "kinetic_energy": "O 82%, Sc 18%", "motion": "stretches Sc–O"}, {"frequency_cm-1": 468, "symmetry": "E2g", "relative_intensity": null, "raman_active": true, "kinetic_energy": "O 84%, Sc 16%", "motion": "stretches Sc–O"}, {"frequency_cm-1": 625, "symmetry": "B2u", "relative_intensity": null, "raman_active": false, "kinetic_energy": "O 96%", "motion": "stretches Sc–O"}, {"frequency_cm-1": 633, "symmetry": "A1g", "relative_intensity": null, "raman_active": true, "kinetic_energy": "O 100%", "motion": "stretches Sc–O"}, {"frequency_cm-1": 695, "symmetry": "B1g", "relative_intensity": null, "raman_active": false, "kinetic_energy": "O 72%, Sc 28%", "motion": "stretches Sc–O"}]}, "structure": {"cell": {"a": 3.611, "c": 12.298}, "sites": [["Gd", "2a", 0, 0, 0], ["Sc", "2c", "1/3", "2/3", 0.25], ["O", "2b", 0, 0, 0.25], ["O", "4f", "1/3", "2/3", 0.0836]], "relaxed_in": "r²SCAN", "starting_structure": "a calculated one from the Alexandria database"}, "ground_state": {"method": "r²SCAN", "program": "dft", "energy_above_hull_meV_per_atom": 42, "magnetic_order": "antiferromagnetic"}, "notes_on_the_results": {"notes": ["Those differ slightly, which adds to the error of any difference between the runs, and can by itself fail a check.", "The field's k-mesh was a little too coarse. So HSE06's response is corrected by half of the change that PBEsol shows from that mesh to a converged one, since HSE06's electronic permittivity changed by about that share in our tests. Uncorrected, the mean electronic permittivity is 3.77. In our tests HSE06's electronic permittivity was 5% below the measured one in MnO, and 7 to 25% below PBEsol+U's in four oxides.", "The Born charges, as means over directions and each element's atoms, are 3.99 for Gd, 3.68 for Sc and −2.56 for O. A line's dipole needn't follow from the mean Born charges, since their principal values run from −3.10 to −1.77 for O.", "The remaining notes are on the crystal's structure and ground state.", "The crystal lies 42 meV per atom above another structure of this formula, a measured one (COD 1539552) in space group Pnma."]}, "run_times": {"this_property": ["r²SCAN finite-difference Γ-point phonons with their ground state (20 atoms, 36 k-points, spin-polarised): 5.0 min on 16 vCPUs (Intel Xeon).", "r²SCAN single point with Berry-phase polarisation, 5 runs (20 atoms, 56 k-points, spin-polarised): 22 to 81 s each on 4 vCPUs, summing to 3.2 min.", "r²SCAN single point with Berry-phase polarisation, 8 runs (20 atoms, 56 k-points, spin-polarised): 10 to 19 s each on 16 vCPUs (AMD EPYC), summing to 2.0 min.", "HSE06 single point (20 atoms, 8 k-points, spin-polarised): 20 s on 16 vCPUs (AMD EPYC).", "HSE06 DFPT permittivity and Born charges with their ground state (20 atoms, 8 k-points, spin-polarised): 13 min on 16 vCPUs (AMD EPYC).", "PBEsol single point (20 atoms, 36 k-points, spin-polarised): 17 s on 4 vCPUs (AMD EPYC).", "PBEsol single point (20 atoms, 150 k-points, spin-polarised): 9 s on 16 vCPUs (AMD EPYC).", "PBEsol single point with band energies, 3 runs (20 atoms, 150 k-points, spin-polarised): from 9 s (bands at 13 k-points) to 17 s (bands at 79 k-points) on 16 vCPUs (AMD EPYC), summing to 39 s.", "PBEsol DFPT permittivity and Born charges with their ground state (20 atoms, 8 k-points, spin-polarised): 87 s on 4 vCPUs (AMD EPYC).", "PBEsol DFPT permittivity and Born charges with their ground state (20 atoms, 60 k-points, further k-points of its own for the field's response, spin-polarised): 29 s on 16 vCPUs (AMD EPYC).", "Together these used 6.0 vCPU-hours."]}}